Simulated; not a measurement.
{"what": "The passage of one Mo atom through graphene with a divacancy whose 4 rim atoms are replaced by O.", "series": ["Metals through graphene with a divacancy whose 4 rim atoms are replaced by O (the metal changes)", "Mo through openings in graphene (the opening changes)"], "method": "Plane-wave PAW DFT in our DFT code, with a smooth cutoff about 540 eV, Gaussian smearing of 0.05 eV, a dipole correction and a search for lower electronic states at each minimum and top. Structures, and every value that names no other method, are from r²SCAN+rVV10 on a shifted 2×2 k-mesh, at its own lattice constant. The values of HSE06+rVV10, rev-vdW-DF2, RPBE are single points at those structures, and not their own minima or saddles. HSE06's rVV10 has our DFT code's own fitted damping. RPBE has no dispersion. Each value under energies includes the change that r²SCAN+rVV10 gave on a shifted 4×4 k-mesh. The periodic cell is neutral, with one guest, and the sheet free-standing, with no substrate, metal film or field. Energies are static, with no zero-point or thermal terms, and with collinear spin and no spin–orbit coupling.", "search": "The learned potential PET-MAD-S 1.6 proposed the structures: it dropped the atom on up to ten spots of each face (or of one, where they're alike) and put it at 16 random places in the sheet, all within 2.5 Å of the defect's middle, and relaxed 14 ways through, of which 2 had their minima relaxed in DFT. The minima and tops given here were then relaxed in r²SCAN+rVV10, with every atom free and the cell fixed, the tops by a climbing elastic band. The atom was also dropped into the widest channel in r²SCAN+rVV10 itself. The path is the lowest over all those hops, which may be joined through copies by symmetry. Hops that looked far lower than the highest weren't climbed. No path was tried on which the atom stays behind in place of one of the sheet's, so a lower route may exist.", "lab_check": "The barriers are unchecked, as we found no measured one for a metal's passage through a known opening. Against related measurements, mostly on supported sheets or bulk crystals, r²SCAN+rVV10 missed two of our marks. Taking a top under the free atom's energy plus 0.3 eV as passable, it gave 4 of 5 reported outcomes (3 of them inferred with DFT's help), but not the only one that was blocked, Au at bilayer silica. For K on graphene it gave a binding 46% (0.46 eV) stronger, and a height just over 7% lower, than those on graphite, against marks of 25% and 7%. It met our marks on 6 bond lengths in graphene's holes (1.2% off on average; 4 are EXAFS fits of N-doped carbon powders) and on adatoms' sites and magnetism (5 of 6 right, but not Co's site).", "known_errors": "The search can miss a lower path or minimum. A second one, with other random starts and twice the effort, moved 5 of 58 random cases' barriers by over 0.1 eV: one down by 0.4 eV (53%), and four up by 8 to 14%. Another learned potential led DFT to a barrier over 0.1 eV lower in 2 of 27 (by 4 to 5%), and to such a deeper minimum in 1 of 28 (by 7% of its binding). Cells about twice as large moved 10 barriers by 0.05 eV on average (1.5% of their mean, but 45% of the smallest), and their binding energies by up to 7%, though the cases that depend most on the k-mesh weren't among them. In 4 cases VASP, on the same structures, differed by up to 0.02 eV in the barrier (at most 8%) and up to 0.13 eV in the binding energy (29% of that one).", "definitions": "A minimum counts if the guest has pulled none of the sheet's atoms from its place and lies within 3.3 Å of the defect's axis, or else only where no other was found. A landing is the lowest such one that an atom dropped from that side relaxed into, which can lie within the sheet, or at which the proposed paths stopped at over 0.5 Å from the middle on that side, if the way from there has the same top. A barrier is the path's top over that landing, so it leaves out the energy to get away again afterwards. The binding energy is the free atom's and the empty sheet's, less that of the deepest minimum that counts, which needn't lie on the path. A height is over the sheet's middle plane, as that lies about the atom. The solid metal is bcc Mo.", "empty_sheet": {"cell": "C66O4", "unstrained_lattice_constant_A": 2.455, "faces_are_alike": true, "widest_straight_channel_radius_to_the_nuclei_A": 1.9, "buckling_A": 0.01, "cell_moment_muB": {"r²SCAN+rVV10": 0.0, "HSE06+rVV10": 0.0, "rev-vdW-DF2": 0.0, "RPBE": 0.0}, "work_function_of_the_upper_face_eV": 3.96, "about": "This is the lowest form that was found from starts near the plain cut. One whose atoms have hopped to other sites could be lower.", "largest_move_as_the_opening_relaxed_A": 0.1}, "free_atom_moment_muB": {"r²SCAN+rVV10": 6.0, "HSE06+rVV10": 6.0, "rev-vdW-DF2": 6.0, "RPBE": 6.0}, "outcome": "From above the atom relaxes as far as it does from below, so no barrier was found on the way in. What holds it back is the depth of its minimum. Another drop stopped further out, at a height of 2.7 Å and 1.3 eV higher in r²SCAN+rVV10, and the hop in from there wasn't climbed. In r²SCAN+rVV10 the opening holds the atom 1.5 eV more tightly than the perfect sheet does, so getting away costs more than passing. In its deepest minimum the guest has opened a bond of the sheet, and pushed one O 1.5 Å from its site. That minimum still counts, as each atom keeps at least half of its bonds.", "energies": {"barrier_from_above_eV": {"r²SCAN+rVV10": 0.0}, "binding_energy_eV": {"r²SCAN+rVV10": 1.79, "HSE06+rVV10": 1.47, "rev-vdW-DF2": 2.29, "RPBE": 1.26}, "deepest_minimum_over_the_solid_metal_eV": {"r²SCAN+rVV10": 4.2}, "deepest_minimum_over_an_adatom_on_the_perfect_sheet_eV": {"r²SCAN+rVV10": -1.49, "HSE06+rVV10": -1.2, "rev-vdW-DF2": -1.93, "RPBE": -1.43}}, "agreement": {"binding_energy": "The 4 functionals span 1.03 eV (58% of r²SCAN+rVV10's value), and agree on the sign."}, "landing_from_above": {"height_A": -0.39, "nearest_neighbours_A": {"O": [1.95, 2.18], "C": [2.01, 2.09]}, "guest_hirshfeld_moment_muB": 2.6, "guest_bader_charge_e": 1.35, "sheet_bonds_opened": ["C–O from 1.38 to 2.92 Å"], "largest_move_of_a_sheet_atom_A": 2.31, "cell_moment_muB": {"r²SCAN+rVV10": 4.0, "HSE06+rVV10": 4.0, "rev-vdW-DF2": 3.91, "RPBE": 3.97}, "work_function_of_the_upper_face_eV": 3.96}, "deepest_minimum": {"height_A": -0.03, "nearest_neighbours_A": {"O": [1.94, 1.99], "C": [1.97, 2.06, 2.38]}, "guest_hirshfeld_moment_muB": 1.54, "guest_bader_charge_e": 1.73, "sheet_bonds_opened": ["C–O from 1.38 to 2.55 Å", "C–O from 1.38 to 2.48 Å"], "largest_move_of_a_sheet_atom_A": 1.53, "cell_moment_muB": {"r²SCAN+rVV10": 2.0, "HSE06+rVV10": 2.0, "rev-vdW-DF2": 2.0, "RPBE": 2.0}, "work_function_of_the_upper_face_eV": 4.2}, "lower_minimum_with_an_atom_of_the_sheet_out_of_its_place": {"under_the_deepest_that_counts_eV": 1.92, "height_A": 0.06, "from_the_axis_A": 1.21, "nearest_neighbours_A": {"O": [1.69, 2.2], "C": [2.02, 2.03]}, "sheet_bonds_opened": ["C–O from 1.38 to 2.95 Å", "C–O from 1.38 to 3.00 Å"]}, "structures": {"about": "Cartesian positions in Å, from r²SCAN+rVV10, of the guest and of 24 of the sheet's atoms about its way.", "cell": [[14.728, 0.0, 0.0], [-7.364, 12.755, 0.0], [0.0, 0.0, 14.0]], "empty": ["C -1.78 2.49 0.00", "O -0.58 1.81 0.00", "C -1.82 3.88 0.00", "O 0.58 -1.81 0.00", "C 1.78 -2.49 0.00", "O 1.86 0.41 0.00", "C 3.04 -0.30 0.00", "C 0.63 2.48 0.00", "C 1.84 1.78 0.00", "C -0.59 4.62 0.00", "C 0.63 3.90 0.00", "C 2.98 -1.72 0.00", "C 4.27 0.37 0.00", "C 3.06 2.49 0.00", "C -4.27 -0.37 0.00", "C -4.30 -1.79 0.00", "C -3.06 -2.49 0.00", "C -3.04 0.30 0.00", "O -1.86 -0.41 0.00", "C -4.24 2.45 0.00", "C -2.98 1.72 0.00", "C -0.63 -3.90 0.00", "C -1.84 -1.78 0.00", "C -0.63 -2.48 0.00"], "landing_from_above": ["Mo -0.60 0.99 -0.81", "C -1.88 2.40 -0.17", "O 0.25 2.14 -2.14", "C -1.85 3.82 -0.20", "O 0.55 -1.79 -0.01", "C 1.78 -2.48 -0.07", "O 1.97 0.44 -0.63", "C 3.08 -0.30 -0.26", "C 0.82 2.52 -0.94", "C 2.02 1.83 -0.55", "C -0.60 4.56 -0.32", "C 0.66 3.91 -0.47", "C 2.98 -1.72 -0.14", "C 4.29 0.36 -0.05", "C 3.13 2.50 -0.16", "C -4.34 -0.39 0.31", "C -4.34 -1.81 0.28", "C -3.10 -2.49 0.24", "C -3.16 0.32 0.26", "O -1.91 -0.38 0.25", "C -4.32 2.45 0.20", "C -3.10 1.73 0.13", "C -0.64 -3.89 0.13", "C -1.87 -1.79 0.21", "C -0.65 -2.47 0.12"], "deepest_minimum": ["Mo -1.12 0.76 0.05", "C -1.99 2.52 0.04", "O -0.05 1.63 1.42", "C -1.88 3.90 0.14", "O 0.60 -1.85 -0.23", "C 1.80 -2.50 -0.06", "O 1.93 0.40 0.25", "C 3.08 -0.32 0.04", "C 0.77 2.41 0.66", "C 1.94 1.78 0.25", "C -0.62 4.57 0.29", "C 0.62 3.85 0.40", "C 3.00 -1.73 -0.01", "C 4.29 0.36 -0.06", "C 3.10 2.50 0.00", "C -4.28 -0.32 0.00", "C -4.26 -1.75 -0.14", "C -3.03 -2.46 -0.28", "C -3.14 0.47 0.25", "O -1.54 -0.71 -1.23", "C -4.42 2.55 -0.09", "C -3.23 1.85 0.06", "C -0.62 -3.93 -0.04", "C -1.74 -1.85 -0.58", "C -0.59 -2.56 -0.23"]}, "run_times": ["relaxation with r²SCAN+rVV10 in our DFT code (2 atoms): 4 s on 8 vCPUs (AMD EPYC).", "starting structures, relaxed by the learned potential PET-MAD-S 1.6 (70 atoms): 58 s on 4 vCPUs (AMD EPYC).", "r²SCAN+rVV10 relaxations in our DFT code, with searches for lower electronic states, 9 runs (70 to 71 atoms): 95 to 518 s each on 16 vCPUs (AMD EPYC).", "a search for resting places and paths, by the learned potential PET-MAD-S 1.6 (71 atoms): 963 s on 8 vCPUs (Intel Xeon).", "single points in our DFT code, with searches for lower electronic states, by r²SCAN+rVV10, rev-vdW-DF2, RPBE, 4 runs (1 to 71 atoms): 38 to 791 s each on 16 vCPUs (AMD EPYC).", "HSE06+rVV10 single point in our DFT code, started from r²SCAN+rVV10's, with searches for lower electronic states, 2 runs (71 atoms): 970 to 983 s each on 16 vCPUs (AMD EPYC).", "HSE06+rVV10 single point in our DFT code, started from r²SCAN+rVV10's, with searches for lower electronic states, 2 runs (1 to 70 atoms): 14 to 37 s each on one H200.", "r²SCAN+rVV10 relaxation of the solid metal in our DFT code (1 atoms): 10 s on 8 vCPUs (AMD EPYC)."]}